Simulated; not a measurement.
{"defect": "a vacancy of O", "place": "1.3 Å from the electrode's outer plane at interface 2", "stack": "monoclinic HfO₂(010) between W(110) electrodes", "series": ["A vacancy of O (3-fold in the interior), in a stack of monoclinic HfO₂(010) between W(110) electrodes, by its depth", "A vacancy of O at the interface, for monoclinic HfO₂ between electrodes, by the electrode", "A vacancy of O (4-fold in the interior), in a stack of monoclinic HfO₂(010) between W(110) electrodes, by its depth"], "model": "The clean cell has 243 atoms and an area of 107 Å², with sides of 10.6 and 10.2 Å. It repeats the electrode and the oxide with no vacuum, so it's a shorted capacitor with two interfaces, whose outer planes of metal are 21.1 Å apart. The electrode is 5 atomic planes of bcc W(110). It's strained by +1.9% and −1.6% in the plane, to fit the oxide, which has r²SCAN's lattice. The oxide has its exact formula, with no further oxygen for the electrode. From interface 1 to 2, its planes of 8 cations have 8, 16, 16, 16, 16, 16, 16 and 8 O atoms before, between and after them. The learned potential PET-MAD annealed its faces from 2200 K, with springs that kept the electrode whole and the layers from mixing. r²SCAN took the lowest of 3 such stacks, tried 14 local disturbances on it (none of the last round lowered it by over 0.06 eV), and relaxed its atoms and period. It is one model, and a real interface has many structures.", "method": "Plane-wave PAW DFT, with waves that fade out about a cutoff of 510 eV and end at 561, a shifted 2×2×1 k-mesh and 0.2 eV of Gaussian smearing, extrapolated to none. The meta-GGA r²SCAN relaxed all the atoms. The screened hybrid HSE06, the meta-GGA LAK and the GGA PBEsol are single points on its structures. Each functional's last run had a search for lower electronic states, and a free spin unless a note says otherwise. A hybrid gives the oxide the widest gap of these, and is the least suited to the metal. The learned potential PET-MAD relaxed 11 starts at this site. r²SCAN relaxed 2 of the resulting forms. Before r²SCAN's lowest form was chosen, another learned potential relaxed 64 distortions of the best so far, and r²SCAN relaxed 3 of the new forms that it gave. The lattice is the clean stack's. Every formation energy includes r²SCAN's step to a 4×4×1 mesh, which is −0.05 eV. The oxide's band edges are its bulk's in the same functional, lined up by the potential at its inner atoms. The cell is neutral, so any charge on the defect comes from the electrodes, whose Fermi level sets it. Every value is for this cell's 9.4 × 10¹³ defects per cm², with no correction to a lone defect. Inside the oxide that density favours smaller charges, lowers a positive defect's levels and raises a negative one's. No value has vibrations or temperature.", "known_errors": "Against 10 measured barriers for electrons, in stacks with stoichiometric interfaces, HSE06 was 1.34 eV off on average (42% of their size), mostly too low. That failed our check, as it did no better between like cases than predicting no change. Against 8 measured barriers for electrons, in stacks with oxidised interfaces, HSE06 was 0.80 eV off on average (25% of their size), mostly too low. That failed our check, as it did no better between like cases than predicting no change. A defect's shift of the barrier had the measured sign in 9 of 9 cases in HSE06, as a median over sites, though 7 of those medians were under 0.1 eV. No formation energy or size of a shift was checked. Where this model's barriers differ from a real gate's, a defect inside the oxide can take another charge there, and its energy differs by about its charge times that. In r²SCAN, doubling the cell's area (at one k-point) lowered the formation energies of charged defects inside the oxide by 0.07 to 0.21 eV in HfO₂ (four cases, averaging 3.5% of their mean size) and by 0.4 to 0.5 eV in SiO₂ (three, 23%). It moved two in amorphous Al₂O₃ by −0.1 and +0.7 eV, the second of which had rebuilt the small cell's glass, and two at an interface by up to 0.06 eV. A harder search, from other random starts, agreed within 0.02 eV in 22 of 23 sampled cases, and lowered one O vacancy in a glass by 1.4 eV (23%). Both used only PET-MAD. Further starts from another learned potential lowered 5 of 50 cases by over 0.1 eV, by a median of 0.4 eV (19%) and up to 4.8, and the method says whether this case had those. No search annealed, so a lower form can still be missed, above all in a glass.", "notes": ["In r²SCAN the bonding also changed over 5 Å from the defect (W6–O243 and Hf230–O243), which is particular to this model, and the bands' shifts include that dipole. Atoms there moved by up to 0.9 Å, so in another cell the energy could differ by half an eV or more.", "The barrier's shift is this form's, and not the defect's in general. In r²SCAN another form, in which no atom has left its site, is as low, within 0.01 eV, and at this cell's density shifts it by +0.03 eV instead of −0.11."], "conventions": "A formation energy exchanges atoms with O₂ molecules. Edges and peaks count from the Fermi level, and the near atoms' places from the defect, with z rising through the oxide from interface 1 to 2. The barrier runs from the Fermi level to the oxide's conduction edge. The bands' shift fades towards a far electrode because the two are shorted. The barrier's shift follows that of the bands back to the nearer interface, and a positive one raises the electrode's effective work function. A peak is one in the density of Kohn–Sham states on the oxide's atoms near the defect, between −5 and +2.8 eV, and isn't a charge transition level. An orbital of both spins that lay wholly on those atoms would count as two states. The energy of moving this site's O atom elsewhere is the vacancy's formation energy plus that of the O in its new place, in a separate cell with r²SCAN's structure, so the two don't interact. A negative scavenging energy means that the electrode's interior would take it. An O that is added at the interface often takes another's site and pushes that one along it or into the oxide, so its energy depends on this model's structure.", "the_site_in_the_clean_stack_in_r²SCAN": [{"atom": "O241", "bonds_angstrom": ["W 2.05", "Hf 2.06", "W 2.14", "W 2.19"], "bader_charge": -1.29}], "formation_energy_eV": {"HSE06": 4.45, "LAK": 4.44, "r²SCAN": 4.6, "PBEsol": 4.5}, "scavenging_energies_eV": {"between the electrode's inner atoms": {"HSE06": 5.1, "LAK": 5.24, "r²SCAN": 4.89, "PBEsol": 4.56}}, "moving_its_O_to_the_nearer_interface_eV": {"HSE06": 0.36, "LAK": 0.16, "r²SCAN": 0.18, "PBEsol": 0.21}, "electron_barrier_of_the_clean_interface_eV": {"HSE06": 1.84, "LAK": 1.6, "r²SCAN": 1.45, "PBEsol": 1.17}, "shift_of_that_barrier_eV": {"HSE06": -0.11, "LAK": -0.1, "r²SCAN": -0.11, "PBEsol": -0.11}, "agreement_of_the_functionals": {"formation_energy": "the same sign in all, with a spread of 0.16 eV, or 4% of its mean size", "shift_of_the_barrier": "the same sign in all, with a spread of 0.01 eV, or 9% of its mean size"}, "relaxed_structure": {"r²SCAN": {"bonds_angstrom": {"W14": {"W15": 2.66, "W26": 2.7, "W29": 2.71, "W2": 2.71, "W10": 2.73, "W13": 2.74, "Hf231": 2.99, "W3": 3.09, "W9": 3.1, "W27": 3.13, "W17": 3.14}, "Hf231": {"O215": 2.02, "O227": 2.05, "O217": 2.16, "O220": 2.17, "W14": 2.99}, "W13": {"O237": 2.09, "W12": 2.7, "W14": 2.74, "W1": 2.75, "W25": 2.8, "W17": 2.87, "W2": 3.07, "W26": 3.25, "W16": 3.25}, "W2": {"O239": 2.23, "W17": 2.67, "W1": 2.67, "W14": 2.71, "W20": 2.82, "W5": 2.95, "W13": 3.07, "Hf235": 3.1, "W19": 3.15, "W29": 3.18}}, "distances_across_the_vacancy_angstrom": {"W14–W13": {"now": 2.74, "clean": 2.85}, "W14–W2": {"now": 2.71, "clean": 2.89}, "W13–W2": {"now": 3.07, "clean": 3.19}, "W14–Hf231": {"now": 2.99, "clean": 3.21}, "Hf231–W2": {"now": 3.65, "clean": 3.56}, "Hf231–W13": {"now": 3.92, "clean": 4.06}}, "new_bonds_between_host_atoms_angstrom": {"W6–O239": 2.17}, "broken_bonds_angstrom": {"W6–O243": 3.05, "O225–Hf233": 3.31, "Hf230–O243": 3.05, "Hf231–O239": 3.44}, "largest_move_of_a_host_atom_angstrom": {"within 5 Å": 1.03, "beyond": 0.86}, "near_atoms_angstrom": {"W14": [0.82, 1.05, 1.3], "Hf231": [0.29, 1.1, -1.64], "W13": [0.6, -1.68, 1.1], "W2": [-1.77, 0.26, 1.25], "O227": [-1.44, 0.1, -2.1], "O237": [2.03, -1.59, -0.43], "O239": [-2.66, 1.87, -0.02], "O215": [1.24, 0.09, -3.1], "Hf235": [-2.91, -1.11, -1.28], "W1": [-2.04, -2.4, 1.24], "W9": [3.22, -0.92, 1.31], "W17": [-0.65, -0.67, 3.48], "W3": [-1.55, 3.03, 1.35], "O219": [0.08, -2.49, -2.87], "O217": [-0.96, 2.53, -2.67], "O220": [1.67, 2.52, -2.54], "W26": [2.05, 0.0, 3.47], "W15": [1.01, 3.71, 1.32], "W10": [3.47, 1.72, 1.23], "W29": [-0.39, 2.01, 3.53], "W12": [0.34, -4.36, 1.27], "W25": [1.8, -2.68, 3.43], "W5": [-4.66, -0.32, 1.24], "W20": [-3.09, 1.33, 3.49], "W16": [-0.89, -3.36, 3.45], "W27": [2.35, 2.68, 3.49], "W19": [-3.35, -1.35, 3.44]}}}, "other_minima_without_the_electronic_search": {"r²SCAN": [{"eV_higher": 0.04}, {"eV_higher": 0.36}]}, "electrons": {"HSE06": {"oxide_edges_nearest_the_defect_in_the_clean_stack_eV": {"valence": -3.84, "conduction": 1.84}, "those_edges_as_the_layer_of_defects_shifts_them_eV": {"valence": -3.93, "conduction": 1.75}, "peaks_that_it_adds_in_that_gap": "none found", "bader_electrons_gained_by_the_electrode": 0.98, "bader_charges": {"W14": -0.44, "Hf231": 2.35, "W13": 0.28, "W2": 0.01}, "their_changes_from_the_clean_stack": {"W14": -0.52, "Hf231": -0.28, "W13": -0.24, "W2": -0.28}, "spin_on_the_near_atoms_muB": 0.01, "shift_of_the_oxide's_bands_eV_by_distance_from_that_interface": {"4 Å": -0.1, "8 Å": -0.07, "11 Å": -0.06, "14 Å": -0.05, "17 Å": -0.03}}, "LAK": {"oxide_edges_nearest_the_defect_in_the_clean_stack_eV": {"valence": -3.21, "conduction": 1.6}, "those_edges_as_the_layer_of_defects_shifts_them_eV": {"valence": -3.3, "conduction": 1.51}, "peaks_that_it_adds_in_that_gap": "none found", "bader_electrons_gained_by_the_electrode": 1.01, "bader_charges": {"W14": -0.44, "Hf231": 2.35, "W13": 0.27, "W2": -0.01}, "their_changes_from_the_clean_stack": {"W14": -0.52, "Hf231": -0.28, "W13": -0.24, "W2": -0.27}, "spin_on_the_near_atoms_muB": 0.0, "shift_of_the_oxide's_bands_eV_by_distance_from_that_interface": {"4 Å": -0.09, "8 Å": -0.06, "11 Å": -0.05, "14 Å": -0.03, "17 Å": -0.01}}, "r²SCAN": {"oxide_edges_nearest_the_defect_in_the_clean_stack_eV": {"valence": -3.14, "conduction": 1.45}, "those_edges_as_the_layer_of_defects_shifts_them_eV": {"valence": -3.22, "conduction": 1.36}, "peaks_that_it_adds_in_that_gap": "none found", "bader_electrons_gained_by_the_electrode": 0.96, "bader_charges": {"W14": -0.41, "Hf231": 2.29, "W13": 0.27, "W2": 0.02}, "their_changes_from_the_clean_stack": {"W14": -0.5, "Hf231": -0.29, "W13": -0.24, "W2": -0.27}, "spin_on_the_near_atoms_muB": 0.0, "shift_of_the_oxide's_bands_eV_by_distance_from_that_interface": {"4 Å": -0.09, "8 Å": -0.07, "11 Å": -0.05, "14 Å": -0.04, "17 Å": -0.02}}, "PBEsol": {"oxide_edges_nearest_the_defect_in_the_clean_stack_eV": {"valence": -2.8, "conduction": 1.17}, "those_edges_as_the_layer_of_defects_shifts_them_eV": {"valence": -2.89, "conduction": 1.09}, "peaks_that_it_adds_in_that_gap": "none found", "bader_electrons_gained_by_the_electrode": 0.92, "bader_charges": {"W14": -0.38, "Hf231": 2.18, "W13": 0.27, "W2": 0.05}, "their_changes_from_the_clean_stack": {"W14": -0.49, "Hf231": -0.28, "W13": -0.24, "W2": -0.26}, "spin_on_the_near_atoms_muB": 0.0, "shift_of_the_oxide's_bands_eV_by_distance_from_that_interface": {"4 Å": -0.09, "8 Å": -0.07, "11 Å": -0.05, "14 Å": -0.04, "17 Å": -0.02}}}, "run_times": ["search of the defect's forms with the learned potential PET-MAD, 3 runs (242 to 244 atoms): 119 to 1,014 s each on 16 vCPUs (AMD EPYC, Intel Xeon).", "relaxation with r²SCAN, 19 runs (242 to 244 atoms): 144 to 1,061 s each on 16 vCPUs (AMD EPYC, Intel Xeon).", "single point with r²SCAN, 8 runs (242 to 244 atoms): 370 to 1,845 s each on 32 vCPUs (AMD EPYC, Intel Xeon).", "relaxations with a learned potential, and not DFT, 3 runs (242 to 244 atoms): 8 to 13 s each on one shared H100.", "single point with HSE06, 4 runs (242 to 244 atoms): 291 to 784 s each on one H200.", "single point with LAK, 4 runs (242 to 244 atoms): 2,672 to 4,608 s each on 32 vCPUs (AMD EPYC).", "single point with PBEsol, 4 runs (242 to 244 atoms): 478 to 949 s each on 32 vCPUs (AMD EPYC).", "survey of an interstitial's places with the learned potential PET-MAD, 2 runs (244 atoms): 199 to 217 s each on 16 vCPUs (AMD EPYC)."]}